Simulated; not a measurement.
{"formula": "BaSr", "space_group": "Fd-3m", "property": "magnetic ground state among collinear orders", "method": {"name": "r²SCAN", "program": "dft", "known_error": "On metals with no moment on V to Ni or in an f shell in our tests, it told rightly whether a magnet has a net moment or is an antiferromagnet in 4 of 7, gave moments to 7 of 18 that have no magnetic order, and made weak magnets' moments several times too large. Its competing phases and elements may have used any of our builds. Put on one zero, their energies agreed within 0.13 meV per atom in nine of ten, but about one magnetic run in fifty ended in another state."}, "notes": ["The moments are spins alone, and a site's is that within a sphere whose radius is about 0.4 of its atom's shortest bond."], "caution": "Some of these results are doubtful; see the notes after them.", "values": {"magnetic_order": "antiferromagnetic", "kind_of_order_is_decided_in_this_method": true, "net_moment_μB_per_formula_unit": 0.0}, "structure": {"origin_choice": 2, "cell": {"a": 9.871}, "sites": [["Ba", "8a", 0.125, 0.125, 0.125], ["Sr", "8b", 0.375, 0.375, 0.375]], "relaxed_in": "r²SCAN", "starting_structure": "a calculated one from the Alexandria database"}, "ground_state": {"method": "r²SCAN", "program": "dft", "energy_above_hull_meV_per_atom": 12}, "notes_on_the_results": {"notes": ["By their coarse meshes of k-points, the list's energies can be several meV off.", "The crystal lies 12 meV per atom above another structure of this formula, one built by analogy in space group C2/m.", "Spins are opposed in 1/4 of the Ba–Ba pairs at 4.27 Å and in 3/4 of the Ba–Sr pairs at 4.27 Å. Only some starts reach its moments, and DFT often gives such a metal moments that the real one lacks, so this one's may not be real.", "This is the lowest state found from six collinear starts. The list's distances and energies, per Ba or Sr atom, are from rougher runs with fewer k-points, on the structure relaxed from parallel spins. With the two compared states relaxed and with the full k-points, this state lies 12.0 meV per Ba or Sr atom below the state without moments.", "In its magnetic order, a distortion shifts atoms by up to 0.06 Å, which is averaged out in the structure that is given."]}}